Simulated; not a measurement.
{"formula": "Ti5Si3", "space_group": "P6_3/mcm", "property": "magnetic order and moments", "units": {"net spin moment": "μB per formula unit", "spin moment of Ti": "μB"}, "notes": ["An atom's calculated moment is the spin within a sphere whose radius is about 0.4 of its shortest bond. That isn't what is measured: in an ionic crystal it leaves out part of the ion's spin, a tenth in one test. So no difference from a measured moment is worked out.", "The measured volume is a single paper's, mostly at room temperature, and other papers' can differ from it by 1 or 2%.", "A ground state's magnetic order is among collinear orders.", "A ground state's net spin moment is of the spins alone.", "A ground state's spin moment of Ti is of the spin within an atomic sphere.", "A hybrid's magnetic order is among a few collinear orders from r²SCAN's search.", "The starting structure is a measured one from the Crystallography Open Database, with 16 atoms in the primitive cell.", "Each ground state has the lowest of a few collinear magnetic orders, which needn't be the real crystal's.", "A method without structure_from relaxed the crystal itself. Its time sums all of its runs on this crystal, with any search of magnetic orders. A method with structure_from starts from that ground state, whose runs its time leaves out, and so does one with relaxed_again_from, which then relaxes the crystal by its own method. Runs on elements and free atoms, which many crystals share, are mostly left out too. Machines differ, so like runs' times can differ severalfold. K-points are counted before symmetry."], "calculated": {"the local density approximation": [{"method": "LDA", "program": "our DFT code", "values": {"magnetic order": "none", "net spin moment": 0.0, "spin moment of Ti": 0.0}, "volume_above_measured_percent": -5.9, "vCPU_hours": 0.11, "longest_run": "Our DFT code, LDA single point (16 atoms, 490 k-points): 18 s on 4 vCPUs (Intel Xeon)"}], "GGAs": [{"method": "AM05", "program": "VASP 6.6.1", "values": {"magnetic order": "none", "net spin moment": 0.0, "spin moment of Ti": 0.0}, "volume_above_measured_percent": -3.7}, {"method": "BLYP", "program": "our DFT code", "values": {"magnetic order": "none", "net spin moment": 0.0, "spin moment of Ti": 0.0}, "volume_above_measured_percent": 3.2, "vCPU_hours": 0.53, "longest_run": "Our DFT code, BLYP single point (32 atoms, 126 k-points, spin-polarised, light settings): 34 s on 16 vCPUs (AMD EPYC)"}, {"method": "PBE", "program": "VASP 6.6.1", "values": {"magnetic order": "none", "net spin moment": 0.0, "spin moment of Ti": 0.0}, "volume_above_measured_percent": -0.5}, {"method": "PBE", "program": "our DFT code", "values": {"magnetic order": "none", "net spin moment": 0.0, "spin moment of Ti": 0.0}, "volume_above_measured_percent": -0.5, "vCPU_hours": 0.49, "longest_run": "Our DFT code, PBE single point with band energies (16 atoms, 216 k-points, bands at 104 k-points): 29 s on 16 vCPUs (Intel Xeon)"}, {"method": "PBEsol", "program": "our DFT code", "values": {"magnetic order": "none", "net spin moment": 0.0, "spin moment of Ti": 0.0}, "volume_above_measured_percent": -3.4, "vCPU_hours": 0.19, "longest_run": "Our DFT code, PBEsol relaxation (16 atoms, 200 k-points, 7 steps): 24 s on 4 vCPUs (Intel Xeon)"}, {"method": "PBEsol", "program": "VASP 6.6.1", "values": {"magnetic order": "none", "net spin moment": 0.0, "spin moment of Ti": 0.0}, "volume_above_measured_percent": -3.4}, {"method": "revPBE", "program": "our DFT code", "values": {"magnetic order": "none", "net spin moment": 0.0, "spin moment of Ti": 0.0}, "volume_above_measured_percent": 1.1, "vCPU_hours": 0.42, "longest_run": "Our DFT code, revPBE relaxation (16 atoms, 200 k-points, 7 steps): 26 s on 4 vCPUs (Intel Xeon)"}, {"method": "RPBE", "program": "our DFT code", "values": {"magnetic order": "none", "net spin moment": 0.0, "spin moment of Ti": 0.0}, "volume_above_measured_percent": 1.6, "vCPU_hours": 0.43, "longest_run": "Our DFT code, RPBE single point (16 atoms, 175 k-points, spin-polarised, light settings): 24 s on 4 vCPUs (Intel Xeon)"}], "GGAs with dispersion forces": [{"method": "BEEF-vdW", "program": "VASP 6.6.1", "values": {"magnetic order": "none", "net spin moment": 0.0, "spin moment of Ti": 0.0}, "volume_above_measured_percent": -1.1}, {"method": "optB86b-vdW", "program": "VASP 6.6.1", "values": {"magnetic order": "none", "net spin moment": 0.0, "spin moment of Ti": 0.0}, "volume_above_measured_percent": -1.9}, {"method": "optB88-vdW", "program": "VASP 6.6.1", "values": {"magnetic order": "none", "net spin moment": 0.0, "spin moment of Ti": 0.0}, "volume_above_measured_percent": -0.7}, {"method": "PBE+D3", "program": "our DFT code", "values": {"magnetic order": "none", "net spin moment": 0.0, "spin moment of Ti": 0.0}, "volume_above_measured_percent": -4.8, "vCPU_hours": 0.43, "longest_run": "Our DFT code, PBE+D3 single point (32 atoms, 126 k-points, spin-polarised, light settings): 26 s on 16 vCPUs (AMD EPYC)"}, {"method": "rev-vdW-DF2", "program": "VASP 6.6.1", "values": {"magnetic order": "none", "net spin moment": 0.0, "spin moment of Ti": 0.0}, "volume_above_measured_percent": -1.8}, {"method": "revPBE+D3", "program": "our DFT code", "values": {"magnetic order": "none", "net spin moment": 0.0, "spin moment of Ti": 0.0}, "volume_above_measured_percent": -7.1, "vCPU_hours": 0.36, "longest_run": "Our DFT code, revPBE+D3 relaxation (16 atoms, 200 k-points, 6 steps): 22 s on 4 vCPUs (Intel Xeon)"}, {"method": "rVV10", "program": "VASP 6.6.1", "values": {"magnetic order": "none", "net spin moment": 0.0, "spin moment of Ti": 0.0}, "volume_above_measured_percent": -0.2}, {"method": "vdW-DF-cx", "program": "VASP 6.6.1", "values": {"magnetic order": "none", "net spin moment": 0.0, "spin moment of Ti": 0.0}, "volume_above_measured_percent": -2.7}, {"method": "vdW-DF2", "program": "VASP 6.6.1", "values": {"magnetic order": "none", "net spin moment": 0.0, "spin moment of Ti": 0.0}, "volume_above_measured_percent": 3.7}, {"method": "vdW-DF3-opt2", "program": "VASP 6.6.1", "values": {"magnetic order": "none", "net spin moment": 0.0, "spin moment of Ti": 0.0}, "volume_above_measured_percent": -2.2}], "meta-GGAs": [{"method": "LAK", "program": "VASP 6.6.1", "values": {"magnetic order": "none", "net spin moment": 0.0, "spin moment of Ti": 0.0}, "volume_above_measured_percent": 0.4}, {"method": "MS2", "program": "VASP 6.6.1", "values": {"magnetic order": "none", "net spin moment": 0.0, "spin moment of Ti": 0.0}, "volume_above_measured_percent": -2.0}, {"method": "OFR2", "program": "VASP 6.6.1", "values": {"magnetic order": "none", "net spin moment": 0.0, "spin moment of Ti": 0.0}, "volume_above_measured_percent": -2.8}, {"method": "revTPSS", "program": "VASP 6.6.1", "values": {"magnetic order": "none", "net spin moment": 0.0, "spin moment of Ti": 0.0}, "volume_above_measured_percent": -2.9}, {"method": "r²SCAN", "program": "our DFT code", "values": {"magnetic order": "none", "net spin moment": 0.0, "spin moment of Ti": 0.0}, "volume_above_measured_percent": -1.5, "vCPU_hours": 1.2, "longest_run": "Our DFT code, r²SCAN single point (32 atoms, 126 k-points, spin-polarised, light settings): 2.1 min on 16 vCPUs (Intel Xeon)"}, {"method": "r²SCAN", "program": "VASP 6.6.1", "values": {"magnetic order": "none", "net spin moment": 0.0, "spin moment of Ti": 0.0}, "volume_above_measured_percent": -1.5}, {"method": "r²SCAN", "program": "ABINIT 10.8.3", "values": {"magnetic order": "none", "net spin moment": 0.0, "spin moment of Ti": 0.0}, "volume_above_measured_percent": -1.0}, {"method": "r²SCAN+D3", "program": "our DFT code", "values": {"magnetic order": "none", "net spin moment": 0.0, "spin moment of Ti": 0.0}, "volume_above_measured_percent": -3.4, "vCPU_hours": 0.67, "longest_run": "Our DFT code, r²SCAN+D3 single point (16 atoms, 175 k-points, spin-polarised, light settings): 59 s on 4 vCPUs (Intel Xeon)"}, {"method": "r²SCAN+D4", "program": "our DFT code", "values": {"magnetic order": "none", "net spin moment": 0.0, "spin moment of Ti": 0.0}, "volume_above_measured_percent": -2.2, "vCPU_hours": 0.61, "longest_run": "Our DFT code, r²SCAN+D4 single point (16 atoms, 175 k-points, spin-polarised, light settings): 92 s on 4 vCPUs (Intel Xeon)"}, {"method": "r²SCAN+rVV10", "program": "our DFT code", "values": {"magnetic order": "none", "net spin moment": 0.0, "spin moment of Ti": 0.0}, "volume_above_measured_percent": -2.1, "vCPU_hours": 1.1, "longest_run": "Our DFT code, r²SCAN+rVV10 single point (32 atoms, 126 k-points, spin-polarised, light settings): 2.1 min on 16 vCPUs (Intel Xeon)"}, {"method": "r²SCAN-L", "program": "VASP 6.6.1", "values": {"magnetic order": "none", "net spin moment": 0.0, "spin moment of Ti": 0.0}, "volume_above_measured_percent": -1.8}, {"method": "SCAN", "program": "VASP 6.6.1", "values": {"magnetic order": "none", "net spin moment": 0.0, "spin moment of Ti": 0.0}, "volume_above_measured_percent": -1.8}], "hybrid functionals": [{"method": "B3LYP", "program": "our DFT code", "values": {"magnetic order": "none", "net spin moment": 0.0, "spin moment of Ti": 0.0}, "volume_above_measured_percent": -0.1, "vCPU_hours": 7.0, "longest_run": "Our DFT code, B3LYP single point (16 atoms, 80 k-points, spin-polarised): 13 min on 16 vCPUs (Intel Xeon)"}, {"method": "HSE06", "program": "our DFT code", "values": {"magnetic order": "none", "net spin moment": 0.0, "spin moment of Ti": 0.0}, "volume_above_measured_percent": -2.7, "vCPU_hours": 4.6, "longest_run": "Our DFT code, HSE06 relaxation (16 atoms, 80 k-points, 4 steps): 7.0 min on 16 vCPUs (Intel Xeon)"}, {"method": "HSE06", "program": "VASP 6.6.1", "qualified_as": {"magnetic order": "its energy against the other sort of order wasn't established"}, "values": {"magnetic order": "ferromagnetic", "net spin moment": 0.5, "spin moment of Ti": 0.27}, "volume_above_measured_percent": -2.4}, {"method": "HSE06+D3", "program": "our DFT code", "values": {"magnetic order": "none", "net spin moment": 0.0, "spin moment of Ti": 0.0}, "volume_above_measured_percent": -7.7, "vCPU_hours": 4.0, "longest_run": "Our DFT code, HSE06+D3 relaxation (16 atoms, 80 k-points, 6 steps): 4.4 min on 16 vCPUs (AMD EPYC)"}, {"method": "HSEsol", "program": "our DFT code", "values": {"magnetic order": "none", "net spin moment": 0.0, "spin moment of Ti": 0.0}, "volume_above_measured_percent": -4.7, "vCPU_hours": 4.3, "longest_run": "Our DFT code, HSEsol relaxation (16 atoms, 80 k-points, 5 steps): 4.1 min on 16 vCPUs (Intel Xeon)"}, {"method": "PBE0", "program": "our DFT code", "values": {"magnetic order": "none", "net spin moment": 0.0, "spin moment of Ti": 0.0}, "volume_above_measured_percent": -3.0, "vCPU_hours": 5.4, "longest_run": "Our DFT code, PBE0 single point (16 atoms, 80 k-points, spin-polarised): 8.0 min on 16 vCPUs (Intel Xeon)"}, {"method": "r²SCAN0", "program": "our DFT code", "qualified_as": {"magnetic order": "its energy against the other sort of order wasn't established"}, "values": {"magnetic order": "ferromagnetic", "net spin moment": 0.88, "spin moment of Ti": 0.51}, "volume_above_measured_percent": -3.0, "vCPU_hours": 11, "longest_run": "Our DFT code, r²SCAN0 single point (16 atoms, 80 k-points, spin-polarised): 13 min on 16 vCPUs (Intel Xeon)"}, {"method": "r²SCANh", "program": "our DFT code", "values": {"magnetic order": "none", "net spin moment": 0.0, "spin moment of Ti": 0.0}, "volume_above_measured_percent": -2.3, "vCPU_hours": 4.7, "longest_run": "Our DFT code, r²SCANh single point (16 atoms, 80 k-points, spin-polarised): 7.5 min on 16 vCPUs (AMD EPYC)"}]}}